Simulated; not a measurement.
{"formula": "CuAlBr4", "space_group": "P-42c", "property": "Seebeck coefficient against doping and temperature", "of": {"carriers": "holes"}, "method": {"name": "Boltzmann equation at a constant relaxation time, on r²SCAN's bands with spin–orbit coupling and without rVV10", "program": "The DFT code and BoltzTraP2 26.3.1", "known_error": "In our only tests with gaps over 1 eV in r²SCAN, on three oxides and TiCoSb, whose gaps reach 2.2 eV, it fell short of all 14 measured coefficients, typically by a third. Our checks add no k-points between the lines that a note describes, so a value can occasionally be off by several times what they show, above all where many bands cross near an edge, as in a supercell."}, "notes": ["Each mass is that of one parabolic band with as many holes and the same conductivity or Seebeck coefficient.", "The values without an axis are for grains of all orientations side by side.", "While one sign of carrier conducts, the coefficient depends on how the relaxation time changes with energy, and not on its length. The second set of values has scattering in proportion to the density of states, which in doped crystals missed measurements by more, nearly always falling short, and sometimes had the wrong sign.", "Doping only moves the Fermi level in the static crystal's bands, which is crude at 10²¹ per cm³. Phonon drag and polarons are left out, and whether the crystal can be so doped or so heated isn't calculated.", "The remaining notes are on the crystal's structure and ground state.", "r²SCAN+rVV10 puts Cu's and Ag's filled d levels too high, so such a compound's gap is typically 1 to 2 eV too narrow, and can close."], "caution": "Some of these results are doubtful; see the notes after them.", "values": {"net_doping_per_cm3": [1e+18, 1e+19, 1e+20, 1e+21], "seebeck_coefficient_microvolt_per_K": {"300 K": [676, 479, 289, 143], "600 K": [816, 618, 421, 232], "900 K": [863, 665, 467, 270]}, "seebeck_coefficient_with_scattering_by_density_of_states_microvolt_per_K": {"300 K": [580, 382, 188, 22], "600 K": [715, 517, 319, 130], "900 K": [784, 585, 387, 193]}, "seebeck_coefficient_by_axis_microvolt_per_K": {"a": {"300 K": [698, 501, 310, 156], "600 K": [828, 629, 432, 241], "900 K": [869, 671, 472, 276]}, "c": {"300 K": [651, 453, 263, 122], "600 K": [799, 601, 404, 218], "900 K": [853, 654, 456, 261]}}, "conductivity_over_relaxation_time_1e18_per_ohm_m_s": {"300 K": [0.0044, 0.044, 0.41, 2.7], "600 K": [0.0018, 0.018, 0.18, 1.6], "900 K": [0.0012, 0.012, 0.12, 1.1]}, "conductivity_over_relaxation_time_by_axis_1e18_per_ohm_m_s": {"a": {"300 K": [0.0036, 0.035, 0.34, 2.5], "600 K": [0.0016, 0.016, 0.16, 1.5], "900 K": [0.0011, 0.011, 0.11, 1.0]}, "c": {"300 K": [0.0062, 0.061, 0.56, 3.1], "600 K": [0.0021, 0.021, 0.2, 1.7], "900 K": [0.0013, 0.013, 0.13, 1.2]}}, "fermi_level_below_the_valence_band_top_eV": {"300 K": [-0.14, -0.08, -0.02, 0.05], "600 K": [-0.38, -0.26, -0.14, -0.01], "900 K": [-0.63, -0.45, -0.27, -0.09]}, "conductivity_mass_in_electron_masses": {"300 K": [6.4, 6.4, 6.9, 10], "600 K": [16, 16, 16, 18], "900 K": [24, 24, 24, 26]}, "seebeck_mass_in_electron_masses": {"300 K": [4.1, 4.1, 4.3, 5.7], "600 K": [6.1, 6.1, 6.1, 6.3], "900 K": [5.8, 5.8, 5.8, 5.8]}, "highest_power_factor_over_relaxation_time_1e10_W_per_m_K2_s": {"300 K": 5.5, "600 K": 8.4, "900 K": 7.9}, "doping_at_that_power_factor_per_cm3": {"300 K": 1e+21, "600 K": 1e+21, "900 K": 1e+21}, "seebeck_coefficient_at_that_power_factor_microvolt_per_K": {"300 K": 143, "600 K": 232, "900 K": 270}, "gap_of_these_bands_eV": 2.75}, "structure": {"cell": {"a": 5.617, "c": 10.573}, "sites": [["Cu", "2e", 0, 0, 0], ["Al", "2b", 0.5, 0, 0.25], ["Br", "8n", 0.2479, 0.265, 0.6267]], "relaxed_in": "r²SCAN+rVV10", "starting_structure": "a measured one from the Crystallography Open Database"}, "ground_state": {"method": "r²SCAN+rVV10", "program": "dft", "energy_above_hull_meV_per_atom": 0, "magnetic_order": "none"}, "notes_on_the_results": {"notes": ["The holes are so heavy that they may hop rather than move in bands, which the calculation assumes.", "The bands have a gap of 2.75 eV, against a gap of 2.76 eV without spin–orbit coupling.", "Within 0.3 eV of their top, the valence bands have maxima at M (one valley), at M (one valley, 0.10 eV lower), at M (one valley, 0.13 eV lower), at Γ (one valley, 0.14 eV lower) and further off at other points. Valleys with a barrier of under 15 meV between them count as one. Where two bands cross, the interpolation can make the crossing look like a valley.", "The sums count the calculated bands' states within 1.2 eV of the band edges, with BoltzTraP2's limit on the Fermi function's argument (fd._FD_XMAX) set to 60. For the second set, our script finds the mean squared velocity at each energy in bins of 0.005 meV, on up to eight randomly shifted k-meshes.", "BoltzTraP2 interpolated the bands from 279 k-points that symmetry leaves distinct, and misses further points near the edges by about 1 meV. The crystal's lattice planes lie up to 10.6 Å apart, so each k-point near a band edge was put on a line of 16 across the zone, at right angles to those planes. As a check, the sums were repeated with lines of half as many, and with a Fourier series that is smoother from one line to the next, each time with other random shifts. That changes the given tables of Seebeck coefficients and conductivities by 4% or less, with a coefficient's size taken as at least 86 μV/K and at most 500.", "The highest power factor is sought among the dopings of 10¹⁷ to 10²¹ per cm³ that give the coefficient the carriers' own sign, and leave the Fermi level within 0.5 eV of the gap. At 300, 600 and 900 K it is still rising at one of those limits."]}, "run_times": {"this_property": ["r²SCAN single point, 2 runs (12 atoms): 8 s (36 k-points) and 15 s (128 k-points) on 4 vCPUs (AMD EPYC).", "r²SCAN single point with band energies, 2 runs (12 atoms, 36 k-points): 6 s (bands at 6 k-points) and 17 s (bands at 43 k-points) on 4 vCPUs (AMD EPYC).", "r²SCAN+SOC single point with band energies, 3 runs (12 atoms, 36 k-points): from 13 s (bands at 17 k-points) to 32 s (bands at 60 k-points) on 16 vCPUs (AMD EPYC), summing to 68 s.", "r²SCAN+SOC single point with band energies (12 atoms, 36 k-points, bands at 224 k-points): 4.7 min on 16 vCPUs (Intel Xeon).", "BoltzTraP2, band interpolation and Boltzmann transport, 3 runs (12 atoms, 26 bands): from 19 s to 28 s (both of those: 279 irreducible k-points) on 4 vCPUs (AMD EPYC), summing to 73 s.", "BoltzTraP2, band interpolation and search for valleys (12 atoms, 26 bands, 61 irreducible k-points): 2 s on 4 vCPUs (AMD EPYC).", "Together these used 1.7 vCPU-hours."]}}